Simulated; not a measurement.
{"formula": "Na6TeO6", "space_group": "R-3", "property": "electric field gradients and quadrupole couplings", "method": {"name": "r²SCAN", "program": "dft", "known_error": "In our tests on 74 crystals, 83 quadrupole couplings of various elements lay typically 10% from the measured ones, and within 25% four times in five, though small ones can be far off."}, "notes": ["The gradients are for atoms at rest. Vzz is the tensor's principal value of largest size. A coupling is the size of eQVzz/h, for the isotope's tabulated quadrupole moment Q (Stone, IAEA, INDC(NDS)-0833, 2021).", "Spin–orbit coupling is left out, which can move the gradients at and beside Te. In our tests it moved some heavy elements' by next to nothing, and Bi's in Bi₂Se₃ by over half.", "The remaining notes are on the crystal's structure and ground state.", "The gap in r²SCAN is typically 20 to 30% too narrow, by our tests."], "structure": {"cell": {"a": 8.933, "c": 7.303}, "sites": [["Na", "18f", 0.047, 0.2621, 0.6677], ["Te", "3a", 0, 0, 0], ["O", "18f", 0.0446, 0.1969, 0.1569]], "relaxed_in": "r²SCAN", "starting_structure": "a calculated one, made by putting other elements into a structure from the Materials Project or the Crystallography Open Database and relaxing it with the learned potential PET-OMat"}, "values": {"sites": {"Na": {"Vzz_1e21_V_per_m2": -2.1, "asymmetry": 0.65, "Vzz_axis": "at 12° to its shortest bond (to O)", "isotope": "23Na", "quadrupole_coupling_size_MHz": 5.28, "highest_NQR_line_MHz": 2.82}, "Te": {"Vzz_1e21_V_per_m2": 0.31, "asymmetry": 0.0}, "O": {"Vzz_1e21_V_per_m2": 11.9, "asymmetry": 0.1, "isotope": "17O", "quadrupole_coupling_size_MHz": 7.39, "highest_NQR_line_MHz": 2.21}}}, "ground_state": {"method": "r²SCAN", "program": "dft", "energy_above_hull_meV_per_atom": 0, "magnetic_order": "none"}, "run_times": {"this_property": ["r²SCAN single point with electric field gradients (13 atoms, 275 k-points): 16 s on 4 vCPUs (Intel Xeon)."]}}